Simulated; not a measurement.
{"series": "Ca at charge 0 in amorphous films", "what_changes": "the film", "about": "These values are gathered from the members' own records, and the series may have further members that aren't given here. A pair of members is compared in the methods that have both. The methods disagree on it if two put it in opposite orders, each by more than any stated margin, and it's otherwise too close to tell if one is within that margin. Signs are counted likewise. A percentage is null where the mean size is within the margin. Agreement between methods doesn't show that they're right.", "quantities": [{"quantity": "the barrier to moving 10 Å from the lowest site, in eV", "methods_and_checks": ["Plane-wave PAW DFT, at Γ, as means over one to four periodic amorphous cells. The cells were quenched by a learned potential, or built by bond switching with an assumed chemistry and annealed by one, and then relaxed by DFT. r²SCAN found the structures. The other methods are single points at its lowest sites and its one or two highest tops, and may themselves prefer others. DD-PBE0 is PBE0 with 1/ε∞ of exact exchange. The guest is one added atom, and a charge is the whole cell's. The barriers missed their check, as singly charged ions' barriers in SiO₂ and As₂Se₃ were about a quarter too low, and most other films and charges are unchecked. Cells scatter by about 20%, and barriers over 2.8 eV are usually too high, as lower chains are missed."], "members": [{"member": "amorphous As₂Se₃", "note": "r²SCAN's cells give 1.10 and 1.40. Some have doubts on their state or path.", "r²SCAN": 1.25, "r²SCAN+rVV10": 1.24, "PBEsol": 0.99, "HSE06": 1.29}, {"member": "amorphous GeSe", "note": "r²SCAN's cells give 0.89 and 0.93.", "r²SCAN": 0.91, "r²SCAN+rVV10": 0.91, "PBEsol": 0.88, "HSE06": 0.94, "DD-PBE0": 0.92}, {"member": "amorphous GeSe₂", "note": "Some have doubts on their state or path.", "r²SCAN": 1.56, "r²SCAN+rVV10": 1.56, "PBEsol": 1.49, "HSE06": 1.64, "DD-PBE0": 1.57}, {"member": "amorphous GeS₂", "note": "Some have doubts on their state or path.", "r²SCAN": 1.26, "r²SCAN+rVV10": 1.24, "HSE06": 1.27, "DD-PBE0": 1.26}, {"member": "amorphous Ge₂As₃Se₅", "note": "r²SCAN's cells give 1.51 and 0.95. Some have doubts on their state or path.", "r²SCAN+rVV10": 1.24, "PBEsol": 1.09, "HSE06": 1.24, "DD-PBE0": 1.18}, {"member": "amorphous SiBCN with 8% H", "note": "Some have doubts on their state or path.", "r²SCAN+rVV10": 2.67, "PBEsol": 2.52, "DD-PBE0": 2.71}, {"member": "amorphous SiOCN with 11% H", "r²SCAN": 2.42, "r²SCAN+rVV10": 2.42, "PBEsol": 2.21, "HSE06": 2.31}, {"member": "amorphous SiOₓ with x = 1.75", "note": "Some have doubts on their state or path.", "PBEsol": 2.63, "HSE06": 2.97, "DD-PBE0": 3.02}, {"member": "amorphous Si₂N₂O", "note": "Some have doubts on their state or path.", "r²SCAN": 3.57, "r²SCAN+rVV10": 3.59, "PBEsol": 3.27, "HSE06": 3.6, "DD-PBE0": 3.66}, {"member": "amorphous Si₃N₄", "note": "Some have doubts on their state or path.", "r²SCAN+rVV10": 5.09, "PBEsol": 4.61, "HSE06": 4.99, "DD-PBE0": 5.0}, {"member": "amorphous Si₄O₅N₂", "note": "Some have doubts on their state or path.", "r²SCAN": 2.55, "r²SCAN+rVV10": 2.56, "PBEsol": 2.5, "HSE06": 2.61, "DD-PBE0": 2.6}, {"member": "amorphous sp²-bonded BN", "note": "Some have doubts on their state or path.", "r²SCAN": 2.82, "r²SCAN+rVV10": 2.82, "PBEsol": 2.42, "HSE06": 2.76, "DD-PBE0": 2.78}, {"member": "hydrogenated amorphous silicon carbide (SiC:H) with 42% H", "note": "Some have doubts on their state or path.", "r²SCAN": 2.69, "r²SCAN+rVV10": 2.7, "HSE06": 2.77, "DD-PBE0": 2.78}, {"member": "hydrogenated amorphous silicon carbonitride (SiCN:H) with 21% H", "note": "Some have doubts on their state or path.", "r²SCAN": 3.2, "r²SCAN+rVV10": 3.17, "PBEsol": 2.78, "DD-PBE0": 3.2}, {"member": "hydrogenated amorphous silicon carbonitride (SiCN:H) with 39% H", "note": "Some have doubts on their state or path.", "r²SCAN": 2.58, "PBEsol": 2.5, "HSE06": 2.65, "DD-PBE0": 2.7}, {"member": "hydrogenated amorphous silicon nitride (SiN:H) with 20% H", "note": "Some have doubts on their state or path.", "r²SCAN": 2.55, "r²SCAN+rVV10": 2.56, "PBEsol": 2.41, "HSE06": 2.5, "DD-PBE0": 2.51}, {"member": "phosphosilicate glass with one P to eight Si", "note": "Some have doubts on their state or path.", "r²SCAN": 2.6, "r²SCAN+rVV10": 2.6, "PBEsol": 2.46, "HSE06": 2.67, "DD-PBE0": 2.84}, {"member": "silicon-rich hydrogenated amorphous silicon nitride (SiN:H) with 13% H", "note": "Some have doubts on their state or path.", "r²SCAN": 2.44, "r²SCAN+rVV10": 2.41, "PBEsol": 2.2, "HSE06": 2.5, "DD-PBE0": 2.51}]}]}